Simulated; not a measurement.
{"formula": "C7H8CuIN2O", "space_group": "P-1", "property": "spin–orbit splittings at the band edges", "method": {"name": "r²SCAN with spin–orbit coupling", "program": "dft", "known_error": "In our tests on 11 semiconductors with no atom heavier than tellurium, r²SCAN's split-off energies were typically 5% under the measured ones (in Carrier and Wei, arXiv:cond-mat/0403409), while its gaps are usually too narrow, and its spin splittings have had only one test against measurement (Sakano et al., arXiv:1205.3005)."}, "notes": ["The bands, and so the gap, were made self-consistent with spin–orbit coupling, with no atom moved.", "The crystal has an inversion, which with time reversal keeps every level twofold, so no band's spins are split.", "Coordinates of k are in the reciprocal axes of the conventional cell.", "The remaining notes are on the crystal's structure and ground state.", "r²SCAN binds monovalent Cu in halides too weakly against divalent Cu and the metal, by 0.3 to 0.5 eV for each Cu atom in our tests against measurement. So it makes the real CuCl, CuBr and CuI unstable, and halides with less Cu too stable.", "r²SCAN+rVV10 puts Cu's and Ag's filled d levels too high, so such a compound's gap is typically 0.6 to 1.1 eV too narrow, and can close."], "structure": {"cell": {"a": 7.392, "b": 7.89, "c": 8.77, "alpha": 111.71, "beta": 99.87, "gamma": 107.61}, "sites": [["N", "2i", 0.1653, 0.133, 0.4091], ["N", "2i", 0.2528, 0.6338, 0.706], ["H", "2i", 0.0388, 0.7447, 0.1802], ["H", "2i", 0.104, 0.6895, 0.52], ["H", "2i", 0.205, 0.2725, 0.9099], ["H", "2i", 0.1276, 0.2538, 0.6997], ["H", "2i", 0.1907, 0.0747, 0.0474], ["H", "2i", 0.3607, 0.881, 0.1373], ["H", "2i", 0.3907, 0.1286, 0.5404], ["H", "2i", 0.396, 0.6018, 0.9113], ["Cu", "2i", 0.3073, 0.4264, 0.5296], ["C", "2i", 0.0034, 0.9829, 0.7138], ["C", "2i", 0.0784, 0.2034, 0.7922], ["C", "2i", 0.1209, 0.8868, 0.7748], ["C", "2i", 0.1529, 0.7315, 0.6574], ["C", "2i", 0.2031, 0.9479, 0.9514], ["C", "2i", 0.2991, 0.842, 0.0017], ["C", "2i", 0.3191, 0.6858, 0.8763], ["O", "2i", 0.2599, 0.0246, 0.4586], ["I", "2i", 0.3392, 0.5466, 0.2857]], "relaxed_in": "r²SCAN+rVV10", "starting_structure": "a measured one from the Crystallography Open Database"}, "values": {"r²SCAN_gap_without_the_coupling_eV": 1.7, "r²SCAN_gap_with_the_coupling_eV": 1.68, "valence_top_at": "zone-boundary point k = (0.5, −0.5, 0)", "conduction_bottom_at": "zone-boundary point k = (0, 0.5, −0.5)", "valence_spin_splitting_meV": 0, "valence_spin_splitting_coefficient_α_eV_Å": 0, "conduction_spin_splitting_meV": 0, "conduction_spin_splitting_coefficient_α_eV_Å": 0}, "ground_state": {"method": "r²SCAN+rVV10", "program": "dft", "energy_above_hull_meV_per_atom": 277, "magnetic_order": "none"}, "notes_on_the_results": {"notes": ["Without the coupling, neither edge is a threefold level that lies clear of the other bands, so no split-off energy is given."]}, "run_times": {"this_property": ["r²SCAN single point, 2 runs (40 atoms): 7 s (3×3×3 k-mesh) and 17 s (96 k-points) on 16 vCPUs (AMD EPYC).", "r²SCAN single point with band energies, 2 runs (40 atoms, 3×3×3 k-mesh): 10 s (bands at 31 k-points) and 18 s (bands at 92 k-points) on 16 vCPUs (AMD EPYC).", "r²SCAN+SOC single point with band energies (40 atoms, 3×3×3 k-mesh, with a search for the band edges over many further k-points): 31 s on 16 vCPUs (AMD EPYC).", "Together these used 22 vCPU-minutes."]}}